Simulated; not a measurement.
{"formula": "InAl3Sb4", "space_group": "P-43m", "property": "point defect", "of": {"defect": "C on Sb's site"}, "method": {"name": "HSE06 supercell at one k-point, with the atoms held where r²SCAN+rVV10 left them after a search in PBEsol, and corrected for its size", "program": "VASP 6.6.1, with our DFT code for the band gap and the permittivities, and pydefect 0.10.1 for the correction", "known_error": "Only two deep acceptors' levels were checked, which were 0.06 and 0.13 eV deeper than measured."}, "notes": ["Charges from +1 to −1 were calculated, in a supercell of 48 atoms whose images lie 10.8 Å apart. There, at one mean-value k-point, away from Γ, VASP relaxed six defect structures with PBEsol, and then, with r²SCAN+rVV10, the best at each charge that the defect held. A relaxation stops, often at its first step in the second functional, once it is predicted to gain under 4 meV more in the first or 8 meV in the second, and that gain is counted. One that runs out of steps may have up to 50 meV left. The size correction (after Kumagai and Oba) uses a static permittivity of 12.5.", "Only the nearest neighbours are listed, so longer bonds may be left out.", "A shallow level's depth isn't the hybrid's own, since the model takes its mass and permittivity from the study in r²SCAN.", "The remaining notes are on the crystal's structure and ground state.", "Without spin–orbit coupling, a narrow gap in r²SCAN+rVV10 of a compound of Sb, Te, Hg or Tl can be too wide as well as too narrow.", "With spin–orbit coupling a gap in r²SCAN+rVV10 is usually too narrow, so it needn't be nearer the real one than the gap without."], "caution": "Some of these results are doubtful; see the notes after them.", "values": {"host_band_gap_eV": 1.51, "stable_charges": [0, -1], "transition_levels": [{"charges": "0/-1", "above_valence_band_eV": 0.05, "below_conduction_band_eV": 1.46, "kind": "shallow acceptor"}]}, "structure": {"cell": {"a": 6.245}, "sites": [["In", "1a", 0, 0, 0], ["Al", "3c", 0, 0.5, 0.5], ["Sb", "4e", 0.2582, 0.2582, 0.2582]], "relaxed_in": "r²SCAN+rVV10", "starting_structure": "an ordered model of a disordered alloy, made by putting other elements into a structure from the Materials Project or the Crystallography Open Database and relaxing it with the learned potential PET-OMat"}, "ground_state": {"method": "r²SCAN+rVV10", "program": "our DFT code", "energy_above_hull_meV_per_atom": 6, "magnetic_order": "none"}, "notes_on_the_results": {"notes": ["VASP then ran HSE06 on two of the defect's structures and on the perfect cell, with the atoms held. Those are the states that were stable in r²SCAN or might become so, and the hybrid hasn't tested any other charge. The valence-band top is the perfect cell's highest level, moved by r²SCAN's step from its k-point to the true top, and the gap of 1.5 eV is HSE06's by our DFT code. These values leave out spin–orbit coupling, which narrows the ground state's gap by 0.21 eV.", "As the Fermi level rises through the gap, the defect's charge goes from 0 to −1. (0/−1) is shallow: no deeper state of its hole was found, and a hydrogen-like model with a calculated band mass of 0.54 free-electron masses binds it by roughly 0.047 eV. No positive state was found to be stable in the gap.", "Counting from the valence-band top, the study from r²SCAN+rVV10's energies, in the same gap, has (0/−1) shallow, about 0.047 eV from the valence-band top by a hydrogen-like model.", "At a charge of −1, it has 3 Al at 2.03 Å and 1 In at 2.30 Å, where Sb had 3 Al at 2.68 Å and 1 In at 2.79 Å.", "In HSE06 some of the charge is in a band at a charge of 0, so that state is left out.", "These further numbers aren't settled. A state at a charge of 0 isn't counted, since some of the charge is in a band. If it is counted, then by HSE06's own states, at 0 and −1, (0/−1) lies 0.17 eV inside the valence band. The energy of so spread a hole depends on the cell. At its one k-point, the perfect crystal's highest filled level lies 0.53 eV below the valence-band top, and the hole gains up to 0.09 eV by exchange with itself."]}, "run_times": {"this_property": ["Our DFT code, r²SCAN single point, 2 runs (8 atoms): 6 s (54 k-points) and 9 s (256 k-points) on 4 vCPUs (AMD EPYC).", "Our DFT code, r²SCAN single point with band energies, 3 runs (8 atoms): from 7 s (54 k-points, bands at 19 k-points) to 7 s (5×5×5 k-mesh, bands at 4 k-points) on 4 vCPUs (AMD EPYC), summing to 21 s.", "Our DFT code, HSE06 single point (8 atoms, 54 k-points): 21 s on 16 vCPUs (AMD EPYC).", "Our DFT code, r²SCAN DFPT Γ-point phonons, permittivity and Born charges with their ground state (8 atoms, 5×5×5 k-mesh, 7×7×7 k-mesh for the density and further k-points of its own for the field's response): 38 s on 16 vCPUs (AMD EPYC).", "pydefect, finite-size charge corrections, 6 runs: 2 s each on 4 vCPUs (AMD EPYC), summing to 12 s.", "Its runs, timed or not, include those on the perfect crystal, and the semilocal search for the defect's structures."]}}